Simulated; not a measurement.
{"formula": "Sr5Ag2Bi5", "space_group": "C2/m", "property": "Bader charges", "method": {"name": "r²SCAN+rVV10, with Bader's analysis of the density", "program": "our DFT code", "known_error": "In our tests on over 100 crystals, our DFT code's and VASP's mean charges of an element differed by 0.01 e in the median, and by about 0.3 e at most, in perchlorates, where our DFT code's match a calculation with all the electrons."}, "notes": ["Sites are numbered by element in the order of the structure's list, and are given only where an element's atoms differ by 0.05 e or more.", "A Bader charge is not an oxidation state: in a salt it's usually smaller, and in an alloy it also counts how the atoms share the space.", "Our own script averages the atoms' charges, and gives any maximum of the density on a bond between two like atoms of a non-metal or metalloid to those atoms.", "Electrons between the atoms, as in an electride, count as an atom's unless the density has a maximum there.", "The values leave out spin–orbit coupling."], "values": {"mean_charges_e": {"Sr": 1.39, "Ag": -0.45, "Bi": -1.2}, "charges_of_unlike_sites_e": {"Bi1": -0.87, "Bi2": -1.13, "Bi3": -1.45}, "mean_basin_volumes_Å3": {"Sr": 21.5, "Ag": 26.7, "Bi": 46.6}}, "structure": {"cell": {"a": 17.216, "b": 4.771, "c": 12.673, "beta": 130.86}, "sites": [["Sr", "2a", 0, 0, 0], ["Sr", "4i", 0.1048, 0, 0.411], ["Sr", "4i", 0.191, 0, 0.8166], ["Ag", "4i", 0.361, 0, 0.7539], ["Bi", "2d", 0, 0.5, 0.5], ["Bi", "4i", 0.2549, 0, 0.3237], ["Bi", "4i", 0.4333, 0, 0.1378]], "relaxed_in": "r²SCAN+rVV10", "starting_structure": "a calculated one from the Alexandria database"}, "ground_state": {"method": "r²SCAN+rVV10", "program": "our DFT code", "energy_above_hull_meV_per_atom": 34, "magnetic_order": "none"}, "run_times": {"this_property": ["Our DFT code, r²SCAN+rVV10 single point with Bader charges (12 atoms, 288 k-points): 31 s on 16 vCPUs (Intel Xeon)."]}}